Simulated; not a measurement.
{"material": "amorphous Si₉₁O₉ at 2.122 g/cm³", "nominal_atomic_percent": {"O": 9.0, "Si": 91.0}, "how_its_cells_were_made": "Learned potentials (NEPs) cooled 6 melts of about 100 atoms (starting temperature 2300 to 2700 K) at 4.1 to 19 K/ps, at the stated density. Of several coolings of each, the amorphous one of lowest energy was annealed by the learned potential PET-MAD. The amorphous ones were 4 from NEP89 and 2 from the NEP fitted to PBEsol. VASP, in r²SCAN+rVV10 without spin, then relaxed each glass's atoms at 0 K. Springs hindered gas molecules from forming while it was hot. The density is an input. So fast a quench leaves far more dangling bonds than a real film has, and the composition may really crystallise or unmix.", "cell": "Number 6 of 6. One cell's values scatter about the glass's.", "atoms_in_the_cell": {"O": 9, "Si": 91}, "structure": {"method": "A learned potential's quench, last relaxed in r²SCAN+rVV10 by our DFT code.", "cubic_cell_side_angstrom": 12.831, "positions_angstrom": {"O": [[6.85, 2.51, 1.32], [6.23, 4.59, 12.63], [2.0, 1.38, 12.71], [5.14, 1.92, 3.26], [2.85, 2.62, 2.02], [7.2, 0.31, 2.71], [3.58, 3.85, 4.27], [4.93, 4.18, 2.0], [4.53, 2.48, 0.03]], "Si": [[12.45, 9.39, 9.48], [3.79, 0.42, 6.08], [9.91, 0.28, 6.26], [5.48, 10.97, 9.27], [8.12, 2.88, 4.36], [4.1, 3.14, 2.94], [9.9, 6.6, 1.35], [2.03, 9.59, 4.35], [7.97, 12.17, 1.58], [11.4, 2.9, 10.7], [4.43, 4.0, 7.63], [8.27, 9.08, 3.76], [9.58, 10.99, 2.86], [11.8, 5.36, 2.06], [11.64, 3.08, 2.22], [0.78, 3.71, 10.31], [3.88, 8.27, 11.73], [0.34, 0.12, 3.82], [0.06, 9.63, 7.19], [4.68, 2.35, 9.3], [10.31, 2.25, 3.95], [6.73, 1.84, 2.82], [6.96, 2.6, 10.09], [0.3, 7.74, 12.41], [12.03, 6.41, 4.18], [7.98, 1.7, 6.4], [7.32, 7.77, 11.49], [4.54, 0.13, 8.39], [7.22, 4.62, 11.3], [1.84, 8.16, 6.2], [1.98, 9.45, 12.41], [2.14, 4.54, 12.12], [1.01, 5.92, 0.87], [0.56, 0.57, 0.04], [5.65, 3.44, 0.73], [7.61, 8.57, 7.58], [2.24, 2.13, 9.23], [1.38, 6.09, 4.93], [2.08, 3.8, 5.01], [6.09, 0.1, 6.45], [9.64, 12.35, 9.51], [10.09, 4.28, 9.06], [0.57, 5.48, 8.75], [3.59, 8.77, 2.74], [11.55, 4.71, 7.24], [0.18, 8.33, 3.15], [10.31, 10.18, 10.29], [9.4, 0.42, 12.77], [6.6, 11.7, 11.15], [6.17, 8.34, 2.6], [11.33, 1.92, 0.14], [0.77, 11.94, 7.18], [7.97, 3.43, 8.13], [8.1, 5.18, 4.84], [11.96, 0.87, 7.22], [0.7, 11.79, 1.79], [10.81, 11.44, 12.16], [10.1, 6.48, 10.06], [2.86, 10.69, 1.35], [8.73, 8.48, 9.72], [6.11, 11.15, 0.41], [2.78, 2.5, 6.86], [11.41, 10.68, 1.41], [6.58, 4.97, 6.86], [3.76, 9.35, 9.59], [0.47, 2.51, 3.88], [6.89, 10.82, 7.38], [9.15, 11.36, 7.5], [8.04, 0.63, 10.82], [10.72, 12.73, 4.11], [12.77, 12.28, 10.98], [9.15, 8.19, 5.86], [11.57, 8.41, 1.19], [10.62, 9.73, 6.73], [2.17, 12.54, 9.03], [12.39, 7.14, 10.18], [5.92, 8.82, 0.22], [10.21, 6.06, 5.69], [3.68, 7.81, 7.78], [2.95, 5.77, 8.65], [2.92, 2.62, 0.37], [2.07, 6.92, 2.75], [5.96, 6.3, 10.19], [11.86, 2.78, 5.78], [1.97, 11.88, 5.18], [3.66, 6.03, 10.93], [5.94, 6.98, 7.89], [11.56, 0.87, 9.53], [1.61, 10.52, 10.32], [8.94, 6.11, 12.05], [8.06, 6.8, 2.97]]}}, "density": {"method": "It's an input.", "g_per_cm3": 2.12}, "pressure": {"method": "The static pressure at that density, in r²SCAN+rVV10 by our DFT code.", "known_error": "It was within 1.5 GPa of VASP's in 19 films. It depends on the quench, and isn't a prediction of a deposited film's stress.", "gpa": -2.7}, "thermal_conductivity": {"method": "Calculated by the harmonic theory of Allen and Feldman, in r²SCAN+rVV10 without spin, by our plane-wave PAW DFT code. That relaxed the cell's atoms again at its volume, to 0.003 eV/Å, and found its force constants by perturbation theory, at 500 eV and the k-point (¼, ¼, ¼). They were interpolated to 4×4×4 wavevectors. The long-ranged forces of the Born charges are left out in this cell, where the filled and empty levels at that k-point, which may be a defect's, lie within 0.5 eV, and the levels there are smeared by 0.05 eV. A mode's diffusivity sums its couplings to the others by the heat flux, and we gave that sum's delta function a Gaussian's standard deviation of 1.1 meV, which is four spacings of the lower half of the modes. The modes have Bose–Einstein statistics, and the structure is frozen at every temperature. Anharmonicity, the long free paths of sound waves, any electrons' heat and a film's interfaces are left out.", "known_error": "It failed its check, and can read far too low. For 17 films of silicon nitride, silicon and carbon at room temperature, it gave a median 0.7 of the measured value, and 0.4 to 1.0 for eight in ten. It told them apart no better than one constant does. Hydrogenated silicon came out at a third of the measured value, and a bulk diamond-like carbon at under a tenth. Three carbon films read 0.8 to 1.5 at room temperature, and 0.4 to 0.9 at 100 K.", "cautions": ["Some of these results are doubtful; see the notes after them."], "at_300_k_w_per_m_k": 0.642, "along_x_y_and_z_at_300_k_w_per_m_k": [0.694, 0.654, 0.578], "by_temperature_w_per_m_k": {"100 K": 0.397, "150 K": 0.516, "200 K": 0.581, "250 K": 0.619, "300 K": 0.642, "400 K": 0.667, "500 K": 0.68, "600 K": 0.687}, "notes_on_the_results": {"cautions": ["In this cell, halving or doubling the Gaussian changes the value at 100 K by 13%."]}}, "run_times": ["r²SCAN+rVV10 relaxation, perturbation theory and Allen–Feldman sums in our DFT code (100 atoms): 1,768 s on 16 vCPUs (AMD EPYC)."]}